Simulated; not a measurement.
{"title": "Selective deposition: MoCl₅ [molybdenum pentachloride] on a layer of the inhibitor PhPO₃H₂ [phenylphosphonic acid] on bare W(110)", "layer": {"each_molecule_binds_by": "PhPO₃H₂ → PC₆H₆O₃* + ½ H₂", "molecules_in_the_full_cell": 3, "molecules_per_nm2": 2.0, "note": "The layer is taken as given here, whether or not it would form and last at a process's temperature."}, "notation": "A star marks what is bound to the surface, and an inhibitor's group is written as its formula in square brackets.", "series": [{"series": "Selective deposition: MoCl₅ [molybdenum pentachloride] on a layer of PhPO₃H₂ [phenylphosphonic acid] on each surface", "what_changes": "the surface"}, {"series": "Selective deposition: each precursor on a layer of PhPO₃H₂ [phenylphosphonic acid] on bare W(110)", "what_changes": "the precursor"}, {"series": "Selective deposition: MoCl₅ [molybdenum pentachloride] on a layer of each inhibitor on bare W(110)", "what_changes": "the inhibitor"}], "method": {"slab": "The slab was cut from the bulk crystal, with 4 atomic layers. The lowest 2 are held at the bulk's places. Its pattern was then repeated in a wider cell. Learned potentials proposed the layer's packing. For this record DFT relaxed all but the 42 held atoms of the slab's 132 (W₈₄P₃C₁₈H₁₈O₉), in a periodic cell of 12.94 by 12.94 Å at 118° (1.48 nm²) that is 27.5 Å high. Those atoms and that height are the full layer's.", "dft": "Plane-wave PAW DFT, with a cutoff of 540 eV (around which the plane waves fade out), a 2×2 mesh of k-points shifted from Γ by 0.5 and 0.5 of a step, Gaussian smearing of 0.2 eV and a dipole correction. Each gas is one molecule in a box, at the same cutoff. Structures were converged on r²SCAN+rVV10's own forces, to 0.05 eV/Å, or at worst 0.1, unless a doubt says otherwise, by our optimiser, in which a learned potential only chooses the next point. Each energy is then a single point with a search for lower electronic states, magnetic ones included. The values in optB88-vdW and rev-vdW-DF2 are such single points on r²SCAN+rVV10's structures, and not those methods' own minima or saddles.", "search": "The structures were proposed by the potential PET-MAD (PET-MAD-S 1.6, learned from r²SCAN without spin), with D3(BJ) added. For binding, the whole precursor was dropped on the layer from up to 32 starts, and the lowest were briefly annealed with the layer. A reaction's own start counts as bound too, unless the potential's way in to it has a hump that would hinder it. A lower start behind such a hump is noted, or listed as a reaction if it binds by over 1.8 eV. Each search's energies count from the lowest, in DFT, of a few forms of the layer alone, among them any lower one that it had itself made. These reactions were searched, unless a note says otherwise: the sort that is fastest on the clean face and up to two others, at the roomiest places that the layer leaves, and the likeliest of a few sorts of attack on the inhibitor. For each, the precursor was lowered into the layer from up to 32 starts, held with its bonds half made, and annealed. The lowest structures were climbed to saddles, or scanned along those bonds. Where the top was low, the precursor was also drawn back out by stages, to look for a higher point on its way in. DFT then converged the best path's top and its products, but didn't follow the path between them. A saddle has a negative curvature in DFT along the reacting bonds, and may have soft unstable motions besides. Where none was reached, the top is a structure that springs held, without the springs' energy, which can lie above or below the true saddle. Where the way in has a top too, the values are for the one whose free energy at 500 K is estimated to be higher, and each rate takes whichever is higher by its own method and temperature. A second learned potential also annealed some of the best structures, and its structure is used where DFT found that clearly lower. A lower pose or path, or another reaction altogether, may exist.", "warnings": "The optimiser's points go through the program's interface for dynamics, which can warn of a trajectory's energy whenever the search jumps to an unrelated structure. A real change of electronic state at a given structure shows against its single point, and is then listed as a doubt.", "states": "All of these are r²SCAN+rVV10's, unless a key names another method. An atom's number is its place in the cell, and a bonded neighbour is any atom within about 1.3 times the sum of the covalent radii, which at a saddle can be a mere contact. Energies count from the surface before the step, with any arriving gas far away. Atoms' moments are Hirshfeld's. The dipole is the whole cell's, and is positive where its positive end is on top. The room above a site is the mean distance to the inhibitors' nearest heavy atom from points 1.5, 3 and 4.5 Å above it, each counted up to 6 Å. Positions are those of the precursor and the atoms that hold it, with the vacuum along +z.", "rates": "Rates are by transition-state theory, from each named method's energies on r²SCAN+rVV10's structures, with a value for each temperature. The spread is the range of the methods' logarithms. rev-vdW-DF2 and optB88-vdW are close kin, so their agreement shows little. Gases are ideal, with their translation, rigid rotation, symmetry number and spin. Vibrations from the clean face are r²SCAN+rVV10's harmonic ones for the same sort of state without the inhibitor, so they leave out any entropy that crowding takes. Estimated vibrations come from a rule of ours, which turns a gas's rigid motions into soft vibrations and is fitted to calculated ones, so their prefactors are only typical ones. On 919 calculated states, most of them outside that fit, it misses the free energy's thermal part by 12% on average (about 13-fold in a rate at 280 °C), and by far more with bulky ligands, so it's shifted to match a like calculated state where there is one. Every site is taken to cover 0.2 nm², to match the calculated one, to ignore its neighbours and to trap each molecule that strikes it while it's empty. Desorption follows from that by detailed balance. “At once” marks a constant over kT/h, about 10¹³ s⁻¹, where this theory fails and no spread is given. A reaction's rate is how fast an unreacted site is converted for good, if that were its only reaction. A product can fall back until its by-product leaves, or until a further step uses it up, which is assumed to take a second. Only the time that a site spends unreacted is counted, so a rate can exceed that step's. The rate includes the wait for a molecule, so it can't exceed the collisions, and methods that all reach that limit may still differ on the barrier. Tunnelling, other conformers and a weakly bound molecule's free gliding are left out, so the spread isn't the whole error. These are single steps on an ideal face, and not rates of growth."}, "known_errors": ["This method's transition states missed our check against measurements: r²SCAN+rVV10 put 18 of 19, mostly of small molecules on silicon and metals, lower against the gas than experiments do, and was off by 0.38 eV on average (76% of their mean size, or 3.7 decades in a rate at 250 °C), and rev-vdW-DF2 by 0.30 eV (59%). A second check judged r²SCAN+rVV10's mean errors by pass marks that we fixed beforehand. Its measurements are mostly of small molecules, and its desorptions mostly of weakly bound ones, near 200 K. The 55 free-energy barriers to desorption from metals were 22% off, mostly too high, which passes, but is no better than guessing one value for all (rev-vdW-DF2 was 30% off, mostly too low, and misses). Without Au and Ag r²SCAN+rVV10's error is 32%, which would miss. The 31 on bare oxides and graphite were 18% off, which passes (rev-vdW-DF2 was 29% off, and misses). The 20 prefactors of desorption were 1.5 decades off, mostly too high, which only just passes, but is no better than guessing one value for all. The 16 free-energy barriers to a first reaction on metals were 26% off, mostly too low, which misses (rev-vdW-DF2 was 26% off, mostly too low, and misses). The 14 free-energy barriers to a layer's decomposition on metals were 51% off, mostly too high, which misses, and is no better than guessing one value for all (rev-vdW-DF2 was 50% off, and misses). The worst was four times too high, in a perfect layer that left its fragments no free site, and 3 more layers gave no value. The 10 chances that a precursor reacts at a collision were 4.2 decades off, too high in 8, which misses, and is no better than guessing one value for all (rev-vdW-DF2 was 4.0 decades off, too high in 8, and misses). About half of those references are our estimates from the dose that saturates a face, whereas the calculation is for its best site. The 12 chances that H₂ or CH₄ reacts at a collision with a metal were 1.6 decades off, too high in 12, which passes (rev-vdW-DF2 was 1.0 decades off, too high in 10, and passes). The 43 full layers' densities were 27% off, which misses. On metals the outcome was right for 42 of 43 molecules that react on heating, and 18 of 27 that leave whole, which misses. Another 5 of its slowest cases hadn't ended. No rate was checked for a precursor of Mo, Ru or Hf, on a native oxide, or for any precursor on a layer.", "The layer is one packing in a small periodic cell, on an ideal slab, and a missing molecule repeats in every cell. A real layer has a range of gaps, and boundaries and dirt, and can spread aside to make room. A co-reactant can also change it, as by hydrolysing a silane's remaining ligands. So these numbers don't say whether a real film grows. No barrier in a layer has been checked against a measurement.", "Forty cases on layers were searched again, from another seed and with twice the effort. In r²SCAN+rVV10, 76 bound states moved by 0.06 eV on average (5% of the binding), and three were lower by 0.2 to 0.9 eV. 126 reactions' tops moved by 0.15 eV (13% of their mean distance from the gas's level): 12 were lower by 0.2 to 1.3 eV, and 14 higher by 0.2 to 1.0. So the fastest rate at 250 °C moved over a hundredfold on 17 of 75 faces. Both searches share their potentials and their rules for sites, and can miss the same path.", "Outside the rates, energies are electronic ones, extrapolated to no smearing, with no zero-point, thermal or entropy terms and no spin–orbit coupling. They hold for this slab and coverage, and the slab's size wasn't varied for this case.", "These are calculated steps on ideal slabs, and no forecast of whether or where a film grows, even where the methods agree. A rule that we built on such steps called 22 of 50 published cases of selective deposition rightly (44%), where always saying “no selectivity” gets 25."], "on_the_full_layer": {"the_layer_alone": {"room_above_the_roomiest_site_Å": 2.6, "work_function_eV": 3.54, "dipole_e_Å": 1.23}, "binding": {"doubts": ["Some of these results are doubtful; see the notes after them."], "value": {"quantity": "adsorption energy of the whole precursor, which is negative where it binds", "eV": {"r²SCAN+rVV10": -2.75, "optB88-vdW": -2.49, "rev-vdW-DF2": -2.24}, "agreement": "The slab's 3 methods with dispersion agree on the sign, and span 0.51 eV, or 19% of r²SCAN+rVV10's value."}, "held_by": "the charge that it has traded with the surface, with hydrogen bonding of its Cl to an inhibitor's H", "shortest_distances_Å": {"its Cl to an inhibitor's H": 2.06}, "height_of_its_Mo_above_the_undisturbed_layer's_highest_heavy_atom_Å": 1.6, "bader_charge_of_the_bound_molecule_e": -0.79, "notes_on_the_results": {"doubts": ["The bound precursor is partly or wholly an ion, with no bond to the face or the layer. Such ions repel, so this binding holds only for about one to a cell, and doesn't show that they would fill the sites. No hybrid checked that transfer of charge, which semilocal functionals tend to overstate."]}}, "reactions": [{"sort": "scission of its Mo–Cl bond", "equation": "MoCl₅ → MoCl₄* + Cl*"}, {"sort": "an attack at the inhibitor's own O–H", "equation": "[C₆H₅O₃P]H* + MoCl₅ → [C₆H₅O₃P]MoCl₄* + HCl", "outcome": "DFT converged a saddle, which in the learned potential leads from the whole precursor to the products. On the way in between the inhibitors, the potential found no hump that lay above both its own top of the reaction and a level 1.1 eV under the gas.", "values": [{"quantity": "energy of the saddle, from the layer and the gas apart", "eV": {"r²SCAN+rVV10": -2.1, "optB88-vdW": -1.85, "rev-vdW-DF2": -1.6}, "agreement": "The slab's 3 methods with dispersion agree on the sign, and span 0.50 eV, or 24% of r²SCAN+rVV10's value."}, {"quantity": "barrier, from the bound precursor to the saddle", "eV": {"r²SCAN+rVV10": 0.65, "optB88-vdW": 0.65, "rev-vdW-DF2": 0.64}, "agreement": "The slab's 3 methods with dispersion span 0.01 eV, or 2% of r²SCAN+rVV10's value."}, {"quantity": "reaction energy with all the products on the surface, from the layer and the gas apart", "eV": {"r²SCAN+rVV10": -2.23, "optB88-vdW": -1.98, "rev-vdW-DF2": -1.72}, "agreement": "The slab's 3 methods with dispersion agree on the sign, and span 0.51 eV, or 23% of r²SCAN+rVV10's value."}, {"quantity": "reaction energy with its last product in the gas, from the layer and the gas apart", "eV": {"r²SCAN+rVV10": -1.8, "optB88-vdW": -1.59, "rev-vdW-DF2": -1.38}, "agreement": "The slab's 3 methods with dispersion agree on the sign, and span 0.42 eV, or 23% of r²SCAN+rVV10's value."}], "states": [{"state": "the reaction's top", "energy_eV": -2.1, "lengths_Å": {"H111–Cl134": 1.47, "Mo133–O103": 2.22, "O103–H111": 1.32, "Mo133–Cl134": 2.57}, "height_of_its_Mo_above_the_undisturbed_layer's_highest_heavy_atom_Å": 1.6, "bonded_neighbours_Å": {"O103": "P102 1.54, Mo133 2.22", "H111": "Cl134 1.47", "Mo133": "O103 2.22, Cl138 2.25, Cl135 2.31, Cl137 2.39, Cl136 2.40, Cl134 2.57", "Cl134": "H111 1.47, Mo133 2.57"}, "bader_charges_e": {"O103": -1.47, "H111": 0.52, "Mo133": 1.94, "Cl134": -0.5}, "moments_muB": {"cell": 2.13, "O103": 0.02, "H111": 0.01, "Mo133": 1.75, "Cl134": 0.04}, "work_function_eV": 5.54, "dipole_e_Å": -0.41}, {"state": "the products on the surface", "energy_eV": -2.23, "lengths_Å": {"H111–Cl134": 1.31, "Mo133–O103": 2.08, "O103–H111": 3.18, "Mo133–Cl134": 2.63}, "height_of_its_Mo_above_the_undisturbed_layer's_highest_heavy_atom_Å": 1.6, "bonded_neighbours_Å": {"O103": "P102 1.51, Mo133 2.08", "H111": "Cl134 1.31", "Mo133": "O103 2.08, Cl138 2.29, Cl137 2.37, Cl135 2.37, Cl136 2.41, Cl134 2.63", "Cl134": "H111 1.31, Mo133 2.63"}, "bader_charges_e": {"O103": -1.48, "H111": 0.37, "Mo133": 1.94, "Cl134": -0.31}, "moments_muB": {"cell": 2.27, "O103": 0.04, "H111": 0.01, "Mo133": 1.87, "Cl134": 0.03}, "work_function_eV": 5.33, "dipole_e_Å": -0.24}, {"state": "the surface without what leaves", "energy_eV": -1.8, "lengths_Å": {"Mo133–O103": 1.95}, "height_of_its_Mo_above_the_undisturbed_layer's_highest_heavy_atom_Å": 1.3, "bonded_neighbours_Å": {"O103": "P102 1.55, Mo133 1.95", "Mo133": "O103 1.95, Cl138 2.23, Cl137 2.29, Cl135 2.36, Cl136 2.44"}, "bader_charges_e": {"O103": -1.4, "Mo133": 1.99}, "moments_muB": {"cell": 1.96, "O103": 0.04, "Mo133": 1.59}, "work_function_eV": 5.26, "dipole_e_Å": -0.18}], "positions_Å": {"the reaction's top": "P102 1.46 2.45 15.32; O103 1.35 2.24 16.84; H111 0.47 2.26 17.82; Mo133 2.68 1.62 18.51; Cl134 0.26 2.04 19.25; Cl135 3.10 3.89 18.60; Cl136 1.98 -0.57 17.80; Cl137 4.74 1.34 17.31; Cl138 3.53 0.97 20.49"}}], "rates": {"celsius": [250, 400, 550], "gas_pressure_Pa": 10, "log10_collisions_with_a_site_per_second": [4.1, 4.1, 4.0], "the_whole_molecule": {"vibrations": "estimated", "entropy_of_adsorption_J_per_mol_K_at_400_C_and_1_bar": -172, "desorption": {"log10_prefactor_per_second_at_400_C": 16.8, "arrhenius_activation_energy_eV_at_400_C": {"r²SCAN+rVV10": 2.61, "rev-vdW-DF2": 2.1, "optB88-vdW": 2.35}, "log10_rate_constant_per_second": {"r²SCAN+rVV10": [-8.3, -2.7, 0.9], "rev-vdW-DF2": [-3.4, 1.2, 4.0], "optB88-vdW": [-5.8, -0.7, 2.5], "spread": [4.9, 3.9, 3.1]}}, "log10_share_of_sites_taken_if_it_did_not_react": {"r²SCAN+rVV10": [0.0, 0.0, 0.0], "rev-vdW-DF2": [0.0, 0.0, -0.3], "optB88-vdW": [0.0, 0.0, 0.0], "spread": [0.0, 0.0, 0.3]}}, "reactions": [{"equation": "MoCl₅ → MoCl₄* + Cl*"}, {"equation": "[C₆H₅O₃P]H* + MoCl₅ → [C₆H₅O₃P]MoCl₄* + HCl, where the inhibitor's group is in square brackets", "vibrations": "estimated", "over_its_transition_state_from_the_bound_molecule": {"log10_prefactor_per_second_at_400_C": 11.4, "arrhenius_activation_energy_eV_at_400_C": {"r²SCAN+rVV10": 0.59, "rev-vdW-DF2": 0.58, "optB88-vdW": 0.59}, "log10_rate_constant_per_second": {"r²SCAN+rVV10": [5.7, 6.9, 7.8], "rev-vdW-DF2": [5.8, 7.1, 7.8], "optB88-vdW": [5.7, 7.0, 7.8], "spread": [0.1, 0.2, 0.0]}}, "log10_reverse_rate_constant_per_second": {"r²SCAN+rVV10": [11.5, 11.9, 12.1], "rev-vdW-DF2": [11.7, 12.0, 12.2], "optB88-vdW": [11.5, 11.8, 12.1], "spread": [0.2, 0.2, 0.1]}, "desorption_of_its_by_product": {"log10_rate_constant_per_second": {"r²SCAN+rVV10": [12.8, "at once", "at once"], "rev-vdW-DF2": ["at once", "at once", "at once"], "optB88-vdW": ["at once", "at once", "at once"]}}, "log10_chance_that_a_colliding_molecule_reacts_before_it_leaves": {"r²SCAN+rVV10": [0.0, 0.0, 0.0], "rev-vdW-DF2": [0.0, 0.0, 0.0], "optB88-vdW": [0.0, 0.0, 0.0], "spread": [0.0, 0.0, 0.0]}, "log10_rate_per_site_per_second_if_it_were_the_only_reaction": {"r²SCAN+rVV10": [4.1, 4.1, 4.0], "rev-vdW-DF2": [4.1, 4.1, 4.0], "optB88-vdW": [4.1, 4.1, 4.0], "spread": [0.0, 0.0, 0.0]}}]}}, "on_the_layer_with_one_molecule_missing": {"the_layer_alone": {"room_above_the_roomiest_site_Å": 4.3, "work_function_eV": 3.76, "dipole_e_Å": 1.05}, "binding": {"value": {"quantity": "adsorption energy of the whole precursor, which is negative where it binds", "eV": {"r²SCAN+rVV10": -6.79, "optB88-vdW": -6.06, "rev-vdW-DF2": -6.13}, "agreement": "The slab's 3 methods with dispersion agree on the sign, and span 0.73 eV, or 11% of r²SCAN+rVV10's value."}, "held_by": "bonding of its Mo to the face's W and bonding of its Cl to the face's W", "shortest_distances_Å": {"its Cl to the face's W": 2.42, "its Mo to the face's W": 2.65}, "height_of_its_Mo_above_the_undisturbed_layer's_highest_heavy_atom_Å": -2.0, "bader_charge_of_the_bound_molecule_e": -1.76}, "reactions": [{"sort": "scission of its Mo–Cl bond", "equation": "MoCl₅ → MoCl₄* + Cl*, where the product has changes beyond this equation (1 more Cl parted from the Mo)"}], "not_searched": ["No further reaction was searched, since in the learned potential the precursor reacts freely with the face itself."], "note_on_the_rates": "The bound precursor hardly leaves at these temperatures, so its metal is taken up however slowly it then reacts.", "rates": {"celsius": [250, 400, 550], "gas_pressure_Pa": 10, "log10_collisions_with_a_site_per_second": [4.1, 4.1, 4.0], "the_whole_molecule": {"vibrations": "estimated", "entropy_of_adsorption_J_per_mol_K_at_400_C_and_1_bar": -207, "desorption": {"log10_prefactor_per_second_at_400_C": 18.7, "arrhenius_activation_energy_eV_at_400_C": {"r²SCAN+rVV10": 6.71, "rev-vdW-DF2": 6.05, "optB88-vdW": 5.97}, "log10_rate_constant_per_second": {"r²SCAN+rVV10": [-46.0, -31.5, -22.4], "rev-vdW-DF2": [-39.6, -26.6, -18.4], "optB88-vdW": [-38.9, -26.1, -17.9], "spread": [7.1, 5.4, 4.5]}}, "log10_share_of_sites_taken_if_it_did_not_react": {"r²SCAN+rVV10": [0.0, 0.0, 0.0], "rev-vdW-DF2": [0.0, 0.0, 0.0], "optB88-vdW": [0.0, 0.0, 0.0], "spread": [0.0, 0.0, 0.0]}}, "reactions": [{"equation": "MoCl₅ → MoCl₄* + Cl*, where the product has changes beyond this equation (1 more Cl parted from the Mo)"}]}}, "run_times": ["annealing of the layer with the learned potential PET-MAD and D3(BJ), 2 runs (116 to 132 atoms): 256 to 411 s each on 16 vCPUs (AMD EPYC, Intel Xeon).", "search for the precursor's poses on the layer with the learned potential PET-MAD and D3(BJ), 2 runs (122 to 138 atoms): 552 to 594 s each on 16 vCPUs (AMD EPYC, Intel Xeon).", "search for the precursor's reaction in the layer with the learned potential PET-MAD and D3(BJ), 3 runs (122 to 138 atoms): 1,193 to 2,775 s each on 16 vCPUs (AMD EPYC, Intel Xeon).", "r²SCAN+rVV10 relaxation of a molecule in the DFT code, with the learned potential PET-MAD choosing the steps, 2 runs (2 to 6 atoms): 15 to 104 s each on 8 vCPUs (AMD EPYC).", "r²SCAN+rVV10 single point of a molecule in the DFT code, with a search for lower electronic states, 2 runs (2 to 6 atoms): 16 to 59 s each on 8 vCPUs (AMD EPYC).", "r²SCAN+rVV10 relaxation, with the learned potential PET-MAD choosing the steps, 7 runs (122 to 138 atoms): 336 to 2,215 s each on 32 vCPUs (AMD EPYC, Intel Xeon).", "anneals by molecular dynamics, and relaxations with a learned potential, and not DFT, 5 runs (122 to 138 atoms): 143 to 190 s each on one shared H100.", "r²SCAN+rVV10 single point, with a search for lower electronic states, 9 runs (122 to 138 atoms): 311 to 1,586 s each on 32 vCPUs (AMD EPYC, Intel Xeon).", "r²SCAN+rVV10 relaxation, with the learned potential PET-MAD choosing the steps, 3 runs (116 to 132 atoms): 146 to 438 s each on 16 vCPUs (Intel Xeon).", "r²SCAN+rVV10 single point, with a search for lower electronic states, 2 runs (116 to 132 atoms): 1,021 to 1,198 s each on 16 vCPUs (AMD EPYC).", "r²SCAN+rVV10 search for a saddle in the DFT code, with the learned potential PET-MAD choosing the steps, 4 runs (122 to 138 atoms): 793 to 6,835 s each on 32 vCPUs (AMD EPYC, Intel Xeon).", "rev-vdW-DF2 single point, with a search for lower electronic states, 3 runs (116 to 132 atoms): 515 to 605 s each on 16 vCPUs (AMD EPYC, Intel Xeon).", "optB88-vdW single point, with a search for lower electronic states, 3 runs (116 to 132 atoms): 370 to 605 s each on 16 vCPUs (AMD EPYC).", "rev-vdW-DF2 single point of a molecule in the DFT code, with a search for lower electronic states, 2 runs (2 to 6 atoms): 15 to 35 s each on 8 vCPUs (AMD EPYC).", "optB88-vdW single point of a molecule in the DFT code, with a search for lower electronic states, 2 runs (2 to 6 atoms): 11 to 36 s each on 8 vCPUs (AMD EPYC).", "rev-vdW-DF2 single point, with a search for lower electronic states, 8 runs (122 to 138 atoms): 211 to 801 s each on 32 vCPUs (AMD EPYC, Intel Xeon).", "optB88-vdW single point, with a search for lower electronic states, 8 runs (122 to 138 atoms): 184 to 2,725 s each on 32 vCPUs (AMD EPYC, Intel Xeon)."]}